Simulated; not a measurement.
{"formula": "Re3B", "space_group": "Cmcm", "property": "the elastic constants, and the bulk, shear and Young's moduli", "method": {"name": "small strains, starting from the crystal as relaxed in revTPSS", "program": "VASP 6.6.1", "run_in": "revTPSS", "as_run": ["VASP strained the relaxed crystal, in revTPSS."], "by_quantity": ["elastic constant C₁₁, elastic constant C₁₂, elastic constant C₁₃, elastic constant C₃₃, elastic constant C₄₄, elastic constant C₆₆: revTPSS; from a calculation that gave no moduli"], "in_general": "The cell is strained slightly along each independent direction, its atoms are relaxed, and the elastic constants are read from the stresses, in the ground state's own method and magnetic order. The moduli are Hill's means for a dense polycrystal at 0 K. They say how a perfect crystal gives at first, and nothing of when it yields or breaks. Our DFT code, VASP or ABINIT gives the forces and stresses, and our own scripts fit the constants to them. Outside our DFT code they also relax the atoms, and they correct VASP's stress for its cutoff.", "caveats": ["This is the usual orthorhombic Re₃B. A monoclinic form has been made under high pressure, of which we have no coordinates."]}, "notes": ["VASP strained the relaxed crystal, in revTPSS."], "caution": "Some of these results are doubtful; see the notes after them.", "values": {"bulk_modulus_in_GPa": null, "shear_modulus_in_GPa": null, "Young's_modulus_in_GPa": null}, "structure": {"cell": {"a": 2.881, "b": 9.31, "c": 7.26}, "sites": [["Re", "4c", 0, 0.075, 0.25], ["Re", "8f", 0, 0.3666, 0.0645], ["B", "4c", 0, 0.7543, 0.25]], "relaxed_in": "revTPSS", "starting_structure": "a measured one from the Crystallography Open Database"}, "notes_on_the_results": {"notes": ["Elastic constants in GPa (atoms relaxed under strains of about 2%, x along a and y in the plane of a and b): C₁₁ = 636, C₁₂ = 288, C₁₃ = 279, C₂₂ = 633, C₂₃ = 299, C₃₃ = 613, C₄₄ = −30.2, C₅₅ = 272, C₆₆ = 255.", "The crystal is mechanically unstable, and has no moduli: the strain ε₄ lowers its energy.", "A strain moves atoms by up to 0.09 Å, so a constant may depend on the strain's size."], "on_the_method": {"caveats": ["The crystal is mechanically unstable, and has no moduli: the strain ε₄ lowers its energy."]}}, "run_times": {"this_calculation": ["The learned potential PET-OMat, finite-difference Hessian to precondition DFT's relaxation, 7 runs (8 atoms): 8 to 13 s each on 4 vCPUs (AMD EPYC), summing to 70 s.", "VASP, revTPSS relaxation in a fixed cell for the elastic constants, 7 runs (8 atoms, 5,290 k-points): from 15 min (3 steps) to 81 min (4 steps) on 32 vCPUs, summing to 6.1 h.", "VASP, revTPSS single point for the elastic constants (8 atoms, 5,290 k-points): 16 min on 16 vCPUs (AMD EPYC).", "Together these used 201 vCPU-hours."]}}